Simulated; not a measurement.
{"formula": "RbTlUCl6", "space_group": "P-31c", "property": "relaxed structure and formation energy", "method": {"name": "r²SCAN+U (U = 1 eV on uranium)", "program": "dft", "known_error": "On oxides and halides of Ce and uranium in our tests, it missed measured formation enthalpies by 0.04 eV per atom on average."}, "notes": ["A learned potential took the relaxation's first steps, and DFT finished it. No distortion of lower symmetry was looked for, except any that an order of spins or orbitals brings, so the crystal may be unstable against one.", "The values with spin–orbit coupling rest on a further run, with no atom moved and the spins started along c. All the others leave it out.", "The hull is built from a list of measured and predicted phases of these elements, in the same method. Most of those were relaxed by a learned potential and then loosely by DFT, which in a few left the potential's cell as it was.", "The energies of the metals with a U, and of O₂, F₂ and Cl₂, each have a shift that is fitted to measured formation enthalpies.", "The formation energy is relative to bcc Rb, hcp Tl, uranium's fitted energy and Cl₂'s fitted energy.", "Our list of phases has no other structure of this formula, so none was compared.", "The moments on uranium are the spins alone, without the orbital moment, which opposes the spin and is usually as large or larger. The real moments on uranium, and their order, may be quite different, or they may vanish.", "Uranium has no stable isotope, so this crystal is radioactive.", "The formation energy isn't corrected for spin–orbit coupling.", "In our tests on UO₂, CeO₂ and CeF₃, the gap in r²SCAN+U was about 1 to 3 eV too narrow (against the measured gaps in Chen and Kaltsoyannis, J. Phys. Chem. C 126, 11426, 2022; Lukens et al., Chemical Science, 2023; and Itoh et al., Journal of Luminescence, 2009).", "With spin–orbit coupling a gap in r²SCAN+U is usually too narrow, so it needn't be nearer the real one than the gap without.", "r²SCAN+U can choose the wrong magnetic order, or give one to a crystal that really has none."], "caution": "Some of these results are doubtful; see the notes after them.", "values": {"formation_energy_eV_per_atom": -1.963, "energy_above_hull_meV_per_atom": 19, "band_gap_eV": 1.86, "gap_is_direct": false, "least_direct_gap_eV": 1.87, "density_g_per_cm3": 3.67, "volume_Å3_per_atom": 37.26, "magnetic_order": "ferromagnetic", "kind_of_order_is_decided_in_this_method": false, "net_moment_μB_per_formula_unit": 2.0, "band_gap_with_spin_orbit_eV": 1.54, "dimensions_of_bonding": 3, "is_polar": false, "nearest_neighbours_Å": {"U–Cl": 2.64, "Tl–Cl": 3.2, "Rb–Cl": 3.32}, "neighbours": {"Rb": "6 Cl at 3.32 Å [RbCl₆ octahedron, angles 83 to 97°]", "Tl": "6 Cl at 3.20 Å [TlCl₆ octahedron, angles 70 to 99°]", "U": "6 Cl at 2.64 Å [UCl₆ octahedron]", "Cl": "1 U at 2.64 Å, 1 Tl at 3.20 Å and 1 Rb at 3.32 Å"}, "lowest_mixture_of_other_formulas": [{"formula": "Rb2UCl6", "space_group": "P-3m1", "share_of_atoms": 0.5, "formation_energy_eV_per_atom": -2.231, "structure_is_by_analogy": true}, {"formula": "Tl2UCl6", "space_group": "P2_1/c", "share_of_atoms": 0.5, "formation_energy_eV_per_atom": -1.733, "structure_is_from": "Alexandria"}], "energy_above_that_mixture_meV_per_atom": 19}, "structure": {"cell": {"a": 7.814, "c": 12.682}, "sites": [["Rb", "2b", 0, 0, 0], ["Tl", "2c", "1/3", "2/3", 0.25], ["U", "2d", "2/3", "1/3", 0.25], ["Cl", "12i", 0.054, 0.3928, 0.6304]], "relaxed_in": "r²SCAN+U (U = 1 eV on uranium)", "before_relaxation": {"source": "a calculated one from the Alexandria database", "space_group": "P-31c", "cell": {"a": 7.852, "c": 13.157}, "sites": [["Rb", "2b", 0, 0, 0], ["Tl", "2c", "1/3", "2/3", 0.25], ["U", "2d", "2/3", "1/3", 0.25], ["Cl", "12i", 0.0566, 0.3926, 0.6354]]}}, "notes_on_the_results": {"notes": ["Through its 6 Cl, Tl shares edges with 3 U. Through its 6 Cl, U shares edges with 3 Tl. That count leaves out Rb.", "The magnetic order is undecided, since the lowest states are too close to rank with confidence. The spins lie 7.8 Å or more apart and hardly couple, so they would be paramagnetic at all but the lowest temperatures.", "Occupations of the f shells' natural orbitals, out of 1 for each spin, with U = 1 eV on uranium: U, majority 1.00 × 2, 0.14 × 2, 0.07, 0.04 × 2 and minority 0.09 × 3, 0.04 × 2, 0.03, 0.00. These 5f orbitals are found without spin–orbit coupling, which would mix them, so the real states are combinations of them.", "The electrons with a U may settle in several states, and this is the lowest that a search found in this cell.", "The band gap is indirect, from Γ to a point near k = (0.33, 0.33, 0.03). Both edges of the gap belong to the majority spin. The least direct gap within one spin lies at Γ. Here k is in the reciprocal axes of the conventional cell."]}, "run_times": {"relaxation_and_ground_state": ["The learned potential PET-OMat, first guess at the structure, which DFT may not use (18 atoms): 8 s on 4 vCPUs (AMD EPYC).", "r²SCAN+U single point, 8 runs (18 atoms): from 29 s (18 k-points, light settings) to 81 s (18 k-points, spin-polarised) on 4 vCPUs (Intel Xeon), summing to 7.5 min.", "r²SCAN+U single point, 3 runs (36 atoms, 16 k-points, spin-polarised, light settings): 25 to 89 s each on 16 vCPUs, summing to 3.0 min.", "r²SCAN+U search for the lowest filling of the orbitals, 2 runs (18 atoms, 2×2×2 k-mesh, spin-polarised, light settings): 34 to 51 s each on 4 vCPUs (Intel Xeon).", "r²SCAN+U relaxation, 3 runs (18 atoms, spin-polarised): from 56 s (75 k-points, 2 steps) to 1.9 min (18 k-points, 9 steps) on 16 vCPUs (Intel Xeon), summing to 4.3 min.", "r²SCAN+U single point with band energies, 3 runs (18 atoms, spin-polarised): from 15 s (12 k-points, bands at 14 k-points) to 73 s (75 k-points, bands at 35 k-points) on 16 vCPUs, summing to 2.1 min.", "r²SCAN+U+SOC single point with band energies, 2 runs (18 atoms, 12 k-points): 1.7 min (bands at 14 k-points) and 16 min (with a search for the band edges over many further k-points) on 16 vCPUs.", "Together these used 7.8 vCPU-hours."]}}